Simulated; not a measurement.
{"subject": "a clean grain boundary", "material": "Ir (fcc)", "boundary": "Σ9 (11 11 -1)/(-1-11)[1-10] asymmetric tilt boundary", "method": "Plane-wave PAW DFT in our DFT code, at 0 K, without vibrations or spin–orbit coupling. The cell is a periodic bicrystal of 142 atoms, with two equivalent boundaries about 18 Å apart. r²SCAN relaxed its atoms (to 0.01 eV/Å, from a shaken start in place of the program's test for saddles) and its third vector, with the other two held at r²SCAN's bulk lattice. The boundary's energy is the bicrystal's excess over the perfect crystal, on the same k-points in the plane. The work of separation is the energy to part one boundary into two faces in the same repeat, so it has no plastic work and no larger reconstruction. The faces are as the cut leaves them, and may keep part of the boundary. r²SCAN relaxed the faces on a coarser mesh, and their energy is on the bicrystal's. The values in PBEsol and RPBE are single points on r²SCAN's structures, scaled evenly to each method's own bulk volume. The bicrystal's mesh has 54 k-points, a Gaussian smearing of 0.15 eV is extrapolated to none, and the smooth cutoff's middle is 570 eV in r²SCAN, 450 eV in PBEsol and 450 eV in RPBE. The search for lower electronic states was on for these energies.", "search": "Potentials only proposed the structures. 2,711 trials, many with annealing, varied the grains' slide and the boundary's number of atoms, in one coincidence cell alone. Most ran on the learned potential NEP89, and the learned potential PET-MAD ranked the best. The first two searches, which were independent, ended on the same energy. r²SCAN relaxed 4 candidates, and this is the lowest that ended soundly, or the simplest within 0.003 J/m² plus 0.7% of it. The cut is the weakest that the potential found among 76 flat and wavy ones, with the two weakest compared in r²SCAN.", "lab_check": "This sort missed its lab check, of clean boundaries in metals. The median of three of our higher-energy boundaries stood for a polycrystal. The energies were measured hot, and ours are at 0 K. Works of separation are unchecked.", "our_tests": "These are of samples from all our crystals. Of 62 boundaries searched again, about three times as long and from other seeds, 4 fell by 3 to 5% in energy and no other by over 1%. In 30, grains 1.7 times as thick changed the energy by 1.3% on average (at most 6.5%), and the excess volume by 0.03 Å (10% of its mean). Relaxing 13 again, with no symmetry and the program's own tolerances and test for saddles, left 12 within 0.5%, while one grain of the other transformed. On six, VASP's r²SCAN was within 3% of our DFT code's in the work of separation, and in the energy within 4%, or 0.003 J/m² for a twin of 0.02.", "geometry": {"disorientation_deg": 38.9, "lower_grain's_directions": {"x": "[1-10]", "y": "[-1 -1 -22]"}, "r²SCAN_lattice_constants_A": [3.845, 3.845, 3.845], "in_series": ["the misorientation of the (114) twin, on other planes through [1-10], at 74.2° (the plane's inclination to (114))"]}, "boundary_energy_J_m2": {"r²SCAN": 1.504, "PBEsol": 1.637, "RPBE": 1.372}, "work_of_separation_J_m2": {"r²SCAN": 4.24, "PBEsol": 4.5, "RPBE": 3.42}, "agreement": "The methods agree on the sign of the boundary's energy, and span 18% of r²SCAN's value. The methods agree on the sign of the work of separation, and span 25% of r²SCAN's value.", "r²SCAN_plain_faces": {"about": "r²SCAN relaxed the perfect crystal's slab, 14 Å thick or more and in its smallest repeat, at the flat cut on this plane that the potential found weakest. Where the grains' planes differ, it's the mean of their two slabs. The work to those faces is the work of that cleaving less the boundary's energy.", "work_of_cleaving_the_perfect_crystal_J_m2": 5.66, "work_of_separation_to_those_faces_J_m2": 4.15}, "r²SCAN_form": {"about": "A bond joins atoms within 3.28 Å. An atom is disturbed if its nearest shells, of twelve or more atoms, lie, as a root mean square, over a tenth of the shortest bond from their places in either grain. A hole's radius is the distance from its middle to the nearest nucleus. Counts are for one boundary.", "excess_volume_A3_per_A2": 0.32, "repeat_in_coincidence_cells": 1, "repeat's_area_A2": 57.6, "the_boundary's_plane_is": "no mirror or glide plane", "disturbed_atoms_per_nm2": 34.7, "net_bonds_missing_per_nm2": 20.8, "bonds_cut_in_separation_per_nm2": 38.2, "shortest_distances_A": {"bicrystal": {"Ir–Ir": 2.38}, "bulk": {"Ir–Ir": 2.72}}, "roomiest_hole's_radius_A": {"bicrystal": 2.15, "bulk": 1.92}}, "r²SCAN_sites": {"about": "The 12 most disturbed of the boundary's unlike sites, and then the bulk's.", "columns": ["element", "height_over_the_boundary_A", "in_each_repeat", "bonds", "shortest_bond_A", "mean_bond_A", "voronoi_volume_A3", "bader_charge_e"], "rows": [["Ir", 0.16, 1, 11, 2.61, 2.79, 16.0, -0.02], ["Ir", -1.9, 1, 10, 2.64, 2.69, 15.3, -0.02], ["Ir", 0.3, 1, 10, 2.59, 2.67, 14.9, -0.03], ["Ir", 0.04, 1, 12, 2.72, 2.81, 15.9, -0.05], ["Ir", 0.3, 1, 10, 2.49, 2.66, 14.5, -0.02], ["Ir", 0.26, 1, 11, 2.63, 2.7, 14.8, -0.02], ["Ir", 2.41, 1, 11, 2.66, 2.71, 15.0, -0.02], ["Ir", -2.01, 1, 12, 2.68, 2.78, 15.3, -0.04], ["Ir", 0.41, 1, 10, 2.38, 2.67, 14.7, 0.0], ["Ir", -0.91, 1, 10, 2.49, 2.68, 15.3, 0.02], ["Ir", 2.41, 1, 11, 2.59, 2.76, 15.7, -0.01], ["Ir", -1.81, 1, 10, 2.38, 2.67, 14.6, 0.0], ["Ir", "bulk", null, 12, 2.72, 2.72, 14.2, 0.0]]}, "r²SCAN_other_forms": [{"repeat_in_coincidence_cells": 1, "boundary_energy_J_m2": 1.501, "excess_volume_A3_per_A2": 0.31}, {"repeat_in_coincidence_cells": 1, "boundary_energy_J_m2": 1.514, "excess_volume_A3_per_A2": 0.36}], "r²SCAN_structure": {"about": "The relaxed bicrystal, in Cartesian Å. One boundary lies at z = 17.83, and the other at about 0.", "cell": [[2.719, 0.0, 0.0], [1.359, 21.191, 0.0], [1.359, 10.131, 35.669]], "atoms": ["Ir 1.36 6.39 0.02", "Ir 2.72 2.31 0.02", "Ir 1.36 18.87 0.07", "Ir 1.36 0.05 0.11", "Ir 1.36 10.25 0.16", "Ir 1.36 14.11 0.29", "Ir 2.72 4.48 1.23", "Ir 2.72 8.27 1.41", "Ir 2.72 12.11 1.60", "Ir 2.72 15.77 2.13", "Ir 2.72 19.65 2.22", "Ir 1.36 2.28 2.34", "Ir 1.36 6.27 2.67", "Ir 1.36 10.09 2.86", "Ir 1.36 13.81 3.20", "Ir 1.36 17.66 3.44", "Ir 4.08 21.53 3.63", "Ir 2.72 4.19 3.87", "Ir 2.72 8.08 4.14", "Ir 2.72 11.85 4.41", "Ir 2.72 15.69 4.74", "Ir 2.72 19.53 4.88", "Ir 1.36 2.17 5.09", "Ir 1.36 6.02 5.35", "Ir 1.36 9.86 5.63", "Ir 1.36 13.68 5.90", "Ir 1.36 17.53 6.16", "Ir 4.08 21.37 6.36", "Ir 2.72 4.01 6.58", "Ir 2.72 7.85 6.83", "Ir 2.72 11.68 7.11", "Ir 2.72 15.52 7.41", "Ir 2.72 19.37 7.62", "Ir 2.72 23.20 7.82", "Ir 1.36 5.84 8.06", "Ir 1.36 9.68 8.34", "Ir 1.36 13.52 8.61", "Ir 1.36 17.36 8.85", "Ir 4.08 21.19 9.08", "Ir 2.72 3.83 9.31", "Ir 2.72 7.67 9.55", "Ir 2.72 11.51 9.82", "Ir 2.72 15.35 10.10", "Ir 2.72 19.18 10.34", "Ir 2.72 23.02 10.54", "Ir 1.36 5.67 10.75", "Ir 1.36 9.51 11.05", "Ir 1.36 13.34 11.33", "Ir 1.36 17.18 11.58", "Ir 4.08 21.02 11.80", "Ir 2.72 3.66 12.00", "Ir 2.72 7.51 12.26", "Ir 2.72 11.34 12.53", "Ir 2.72 15.18 12.81", "Ir 2.72 19.02 13.07", "Ir 2.72 22.85 13.28", "Ir 1.36 5.51 13.42", "Ir 1.36 9.34 13.75", "Ir 1.36 13.12 14.02", "Ir 4.08 17.00 14.28", "Ir 4.08 20.86 14.53", "Ir 4.08 24.72 14.72", "Ir 2.72 7.38 14.96", "Ir 2.72 11.10 15.30", "Ir 2.72 14.92 15.49", "Ir 2.72 18.91 15.82", "Ir 2.72 22.73 15.93", "Ir 1.36 5.42 16.03", "Ir 1.36 9.08 16.56", "Ir 1.36 12.92 16.75", "Ir 4.08 16.71 16.92", "Ir 2.72 7.08 17.87", "Ir 2.72 10.94 18.00", "Ir 2.72 21.14 18.05", "Ir 4.08 23.51 18.09", "Ir 4.08 18.89 18.14", "Ir 2.72 14.80 18.14", "Ir 2.72 25.75 18.25", "Ir 2.72 8.61 20.15", "Ir 1.36 6.29 20.21", "Ir 1.36 10.96 20.23", "Ir 4.08 15.69 20.25", "Ir 2.72 13.29 20.25", "Ir 2.72 18.02 20.28", "Ir 4.08 20.38 20.29", "Ir 2.72 22.71 20.32", "Ir 4.08 25.06 20.36", "Ir 1.36 7.83 22.42", "Ir 1.36 12.51 22.44", "Ir 2.72 10.15 22.44", "Ir 2.72 14.87 22.46", "Ir 4.08 26.66 22.47", "Ir 4.08 17.22 22.48", "Ir 2.72 19.58 22.50", "Ir 4.08 21.94 22.53", "Ir 2.72 24.27 22.54", "Ir 2.72 7.05 24.65", "Ir 4.08 14.09 24.67", "Ir 1.36 9.39 24.67", "Ir 2.72 11.74 24.67", "Ir 2.72 25.87 24.70", "Ir 2.72 16.44 24.70", "Ir 4.08 18.79 24.71", "Ir 2.72 21.14 24.72", "Ir 4.08 23.50 24.75", "Ir 2.72 8.61 26.88", "Ir 1.36 10.96 26.89", "Ir 2.72 13.31 26.90", "Ir 2.72 27.44 26.90", "Ir 4.08 15.66 26.91", "Ir 4.08 25.08 26.93", "Ir 2.72 18.01 26.93", "Ir 4.08 20.36 26.94", "Ir 2.72 22.72 26.95", "Ir 2.72 29.01 29.08", "Ir 2.72 10.19 29.11", "Ir 4.08 12.54 29.12", "Ir 2.72 14.89 29.13", "Ir 4.08 26.64 29.13", "Ir 2.72 19.58 29.16", "Ir 4.08 21.93 29.16", "Ir 4.08 17.23 29.16", "Ir 2.72 24.28 29.18", "Ir 4.08 28.24 31.29", "Ir 1.36 9.38 31.30", "Ir 2.72 11.74 31.33", "Ir 4.08 14.11 31.35", "Ir 2.72 25.85 31.36", "Ir 2.72 16.45 31.36", "Ir 2.72 21.17 31.38", "Ir 4.08 18.81 31.39", "Ir 4.08 23.49 31.41", "Ir 2.72 27.46 33.46", "Ir 4.08 29.81 33.51", "Ir 4.08 10.94 33.54", "Ir 2.72 13.30 33.55", "Ir 2.72 18.03 33.58", "Ir 4.08 15.63 33.58", "Ir 4.08 20.36 33.60", "Ir 4.08 25.03 33.62", "Ir 2.72 22.71 33.68", "Ir 4.08 26.76 35.58"]}, "run_times": ["search for the boundary's low forms, on the learned potential NEP89 (in LAMMPS) and the learned potential PET-MAD, 2 runs: 1,411 to 1,508 s each on 16 vCPUs (AMD EPYC).", "r²SCAN relaxation of the bulk, in our DFT code (1 atoms): 14 s on 16 vCPUs (AMD EPYC).", "r²SCAN relaxation of one form of the boundary, with single points of it and of the perfect crystal, in our DFT code, 4 runs (138 to 147 atoms): 454 to 684 s each on 32 vCPUs (AMD EPYC).", "r²SCAN single points of the bicrystal and the perfect crystal, in our DFT code, 3 runs (142 to 147 atoms): 378 to 407 s each on one H100.", "search for the weakest cut, on the learned potential PET-MAD (142 atoms): 188 s on 16 vCPUs (AMD EPYC).", "r²SCAN relaxation and single point of the cleaved cell, in our DFT code, 2 runs (142 atoms): 4,400 to 8,555 s each on 32 vCPUs (AMD EPYC, Intel Xeon).", "PBEsol relaxation of the bulk, in our DFT code (1 atoms): 16 s on 16 vCPUs (AMD EPYC).", "PBEsol single points of the bicrystal and the perfect crystal, in our DFT code (142 atoms): 138 s on one H100.", "PBEsol single point of the cleaved cell, in our DFT code (142 atoms): 5,543 s on 32 vCPUs (Intel Xeon).", "RPBE relaxation of the bulk, in our DFT code (1 atoms): 12 s on 16 vCPUs (AMD EPYC).", "RPBE single points of the bicrystal and the perfect crystal, in our DFT code (142 atoms): 157 s on one H100.", "RPBE single point of the cleaved cell, in our DFT code (142 atoms): 2,617 s on 32 vCPUs (Intel Xeon).", "search for the perfect crystal's weakest flat cut, on the learned potential PET-MAD (57 atoms): 36 s on 8 vCPUs (AMD EPYC).", "r²SCAN relaxation and single point of the cleaved cell, in our DFT code (57 atoms): 7,092 s on 16 vCPUs (Intel Xeon).", "r²SCAN relaxation and single point of the cleaved cell, in our DFT code (7 atoms): 164 s on 8 vCPUs (Intel Xeon)."]}